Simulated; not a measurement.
{"formula": "BaPd2AsP", "space_group": "I4/mmm", "property": "Bader charges", "method": {"name": "r²SCAN, with Bader's analysis of the density", "program": "our DFT code", "known_error": "In our tests on over 100 crystals, our DFT code's and VASP's mean charges of an element differed by 0.01 e in the median, and by about 0.3 e at most, in perchlorates, where our DFT code's match a calculation with all the electrons."}, "notes": ["A Bader charge is not an oxidation state: in a salt it's usually smaller, and in an alloy it also counts how the atoms share the space.", "Our own script averages the atoms' charges, and gives any maximum of the density on a bond between two like atoms of a non-metal or metalloid to those atoms.", "Electrons between the atoms, as in an electride, count as an atom's unless the density has a maximum there."], "structure": {"cell": {"a": 4.474, "c": 20.523}, "sites": [["Ba", "4e", 0, 0, 0.1275], ["Pd", "4c", 0, 0.5, 0], ["Pd", "4e", 0, 0, 0.2964], ["As", "4e", 0, 0, 0.4333], ["P", "4d", 0, 0.5, 0.25]], "relaxed_in": "r²SCAN", "starting_structure": "a calculated one, made by putting other elements into a structure from the Materials Project or the Crystallography Open Database and relaxing it with the learned potential PET-OMat"}, "values": {"mean_charges_e": {"Ba": 1.32, "Pd": -0.25, "As": -0.47, "P": -0.35}, "mean_basin_volumes_Å3": {"Ba": 24.1, "Pd": 19.4, "As": 21.6, "P": 18.2}}, "ground_state": {"method": "r²SCAN", "program": "our DFT code", "energy_above_hull_meV_per_atom": 15, "magnetic_order": "none"}, "run_times": {"this_property": ["Our DFT code, r²SCAN single point with Bader charges (10 atoms, 512 k-points): 37 s on 4 vCPUs (AMD EPYC)."]}}